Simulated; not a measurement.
{"formula": "Y2Mn3Si5", "space_group": "P4/mnc", "property": "magnetic ground state among collinear orders", "method": {"name": "r²SCAN", "program": "dft", "known_error": "On metals of V to Ni other than oxides and halides in our tests, it told rightly whether a magnet has a net moment or is an antiferromagnet in 82 of 96, made strong magnets' net moments 14% too large on average, and gave moments to 13 of 22 that have no magnetic order. Its competing phases and elements may have used any of our builds. Put on one zero, their energies agreed within 0.13 meV per atom in nine of ten, but about one magnetic run in fifty ended in another state."}, "notes": ["The moments are spins alone, and a site's is that within a sphere whose radius is about 0.4 of its atom's shortest bond.", "A label such as Mn1 counts that element's sites, in the structure's order.", "The polarisation is averaged over about 0.1 eV.", "Moments that are too large can reverse the polarisation's sign, as they do in iron.", "In our tests r²SCAN made most magnetic metals' net moments too large, a few by over half. A weak moment can be several times too large, and even a large one may not be real."], "caution": "Some of these results are doubtful; see the notes after them.", "values": {"magnetic_order": "ferrimagnetic", "kind_of_order_is_decided_in_this_method": false, "net_moment_μB_per_formula_unit": 1.75, "magnetisation_T": 0.13, "site_moments_μB": {"Y": [0.01, -0.04], "Mn1": 1.97, "Mn2": [2.45, -2.49], "Si1": [0.09, -0.09], "Si3": [0.02, -0.1]}, "spin_polarisation_at_fermi_level_percent": 8, "list_of_orders": [{"order": "the ground state's order (spins opposed in none of the Mn2–Mn2 pairs at 2.69 Å, none of the Mn1–Mn1 pairs at 2.73 Å, half of the Mn1–Mn2 pairs at 4.27 Å and none of the Mn1–Mn1 pairs at 7.49 Å)", "energy_meV_per_magnetic_atom": -50}, {"order": "spins opposed in none of the Mn2–Mn2 pairs at 2.69 Å, none of the Mn1–Mn1 pairs at 2.73 Å, half of the Mn1–Mn2 pairs at 4.27 Å and all of the Mn1–Mn1 pairs at 7.49 Å", "energy_meV_per_magnetic_atom": -50}, {"order": "spins opposed in none of the Mn2–Mn2 pairs at 2.69 Å, half of the Mn1–Mn1 pairs at 2.73 Å, 3/4 of the Mn1–Mn2 pairs at 4.27 Å and none of the Mn1–Mn1 pairs at 7.49 Å", "energy_meV_per_magnetic_atom": -43}, {"order": "parallel spins", "energy_meV_per_magnetic_atom": 0}, {"order": "spins opposed in all of the Mn2–Mn2 pairs at 2.69 Å, none of the Mn1–Mn1 pairs at 2.73 Å, half of the Mn1–Mn2 pairs at 4.27 Å and none of the Mn1–Mn1 pairs at 7.49 Å", "energy_meV_per_magnetic_atom": 43}]}, "structure": {"cell": {"a": 10.63, "c": 5.506}, "sites": [["Y", "8h", 0.0744, 0.2402, 0], ["Mn", "4d", 0, 0.5, 0.25], ["Mn", "8h", 0.3611, 0.6178, 0], ["Si", "4e", 0, 0, 0.2273], ["Si", "8g", 0.175, 0.675, 0.25], ["Si", "8h", 0.1822, 0.4799, 0]], "relaxed_in": "r²SCAN", "starting_structure": "a calculated one from the Materials Project"}, "ground_state": {"method": "r²SCAN", "program": "dft", "energy_above_hull_meV_per_atom": 0}, "notes_on_the_results": {"notes": ["By their coarse meshes of k-points, the list's energies can be several meV off.", "Learned potentials relaxed some other structures of this formula and put them higher, and DFT didn't calculate them, so one may still be lower.", "The magnetic order is undecided, since the lowest states are too close to rank with confidence. One of them has opposed spins and no net moment, and the values are for another. Spins are parallel out to 3.87 Å, and opposed in half of the Mn1–Mn2 pairs at 4.27 Å and in half at 4.54 Å.", "This is the lowest state found from 54 collinear starts. The list's distances and energies, per Mn, are from rougher runs with fewer k-points, on the structure relaxed from parallel spins. With the two compared states relaxed and with the full k-points, this state lies 63 meV per Mn below parallel spins. The list leaves out further states, from −42 up.", "In its magnetic order, a distortion shifts atoms by up to 0.07 Å, which is averaged out in the structure that is given."]}}